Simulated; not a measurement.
{"formula": "CaH2", "space_group": "Pnma", "property": "point defect", "of": {"defect": "interstitial Li"}, "method": {"name": "HSE06 supercell at one k-point, with the atoms held where r²SCAN left them after a search in PBEsol, and corrected for its size", "program": "VASP 6.6.1, with our DFT code for the band gap and the permittivities, and pydefect 0.10.1 for the correction"}, "notes": ["Charges from +1 to −1 were calculated, in a supercell of 72 atoms whose images lie 9.6 Å apart. There, at one mean-value k-point, away from Γ, VASP relaxed eight defect structures with PBEsol, and then, with r²SCAN, the best at each charge that the defect held. A relaxation stops, often at its first step in the second functional, once it is predicted to gain under 4 meV more in the first or 8 meV in the second, and that gain is counted. One that runs out of steps may have up to 50 meV left. The size correction (after Kumagai and Oba) uses a static permittivity of 10.5 to 11.1 by axis.", "Only its likeliest places were calculated, so a lower one may have been missed. Only the nearest neighbours are listed, so longer bonds may be left out.", "The remaining notes are on the crystal's structure and ground state.", "The gap in r²SCAN is typically 20 to 30% too narrow, by our tests."], "caution": "Some of these results are doubtful; see the notes after them.", "values": {"host_band_gap_eV": 4.05, "stable_charges": [1, 0], "transition_levels": [{"charges": "+1/0", "above_valence_band_eV": 3.97, "below_conduction_band_eV": 0.09, "kind": "shallow donor"}]}, "structure": {"cell": {"a": 5.888, "b": 3.555, "c": 6.759}, "sites": [["Ca", "4c", 0.2392, 0.25, 0.1111], ["H", "4c", 0.3557, 0.25, 0.4278], ["H", "4c", 0.4737, 0.25, 0.8238]], "relaxed_in": "r²SCAN", "starting_structure": "a measured one from the Crystallography Open Database"}, "ground_state": {"method": "r²SCAN", "program": "our DFT code", "energy_above_hull_meV_per_atom": 0, "magnetic_order": "none"}, "notes_on_the_results": {"notes": ["VASP then ran HSE06 on two of the defect's structures and on the perfect cell, with the atoms held. Those are the states that were stable in r²SCAN or might become so, and the hybrid hasn't tested any other charge. The valence-band top is the perfect cell's highest level, moved by r²SCAN's step from its k-point to the true top, and the gap of 4.1 eV is HSE06's by our DFT code.", "As the Fermi level rises through the gap, the defect's charge goes from +1 to 0. (+1/0) is shallow: no deeper state of its electron was found, and a hydrogen-like model with a calculated band mass of 0.74 free-electron masses binds it by roughly 0.085 eV. No negative state was found to be stable in the gap.", "Counting from the valence-band top, the study from r²SCAN's energies, in the same gap, has (+1/0) shallow, about 0.085 eV from the conduction-band bottom by a hydrogen-like model.", "At a charge of +1, it has 5 H at 1.64 to 1.95 Å.", "In HSE06 some of the charge is in a band at a charge of 0, so that state is left out.", "These further numbers aren't settled. A state at a charge of 0 isn't counted, since some of the charge is in a band. If it is counted, then by HSE06's own states, at +1 and 0, (+1/0) lies 0.32 eV below the conduction-band bottom. The energy of so spread an electron depends on the cell. At its one k-point, the perfect crystal's lowest empty level lies 0.11 eV above the conduction-band bottom, and the electron gains up to 0.15 eV by exchange with itself.", "A shallow level's depth isn't the hybrid's own, since the model takes its mass and permittivity from the study in r²SCAN. HSE06 often makes so wide a gap too narrow, by a few tenths of an eV or, in the widest, by over 2 eV, so levels may lie further from one edge or both than is given, and one just inside the true gap may be missed.", "The remaining notes are on the crystal's structure and ground state.", "Only estimates put some other structures of this formula higher, so one may still be lower. They rest partly on a stored DFT result in VASP's r²SCAN, shifted by a fit to the scale of our DFT code's r²SCAN, and partly on a structure that a learned potential relaxed, and DFT didn't."], "on_the_method": {"known_error": "This sort of defect wasn't checked systematically, but donors' levels deeper than 0.1 eV were 0.3 eV from measured ones on average, and anion vacancies' 0.5 eV."}}, "run_times": {"this_property": ["Our DFT code, r²SCAN single point (12 atoms, 60 k-points): 5 s on 4 vCPUs (AMD EPYC).", "Our DFT code, HSE06 single point with band energies (12 atoms, 54 k-points, bands at 5 k-points): 27 s on 16 vCPUs (AMD EPYC).", "Our DFT code, r²SCAN single point with band energies (12 atoms, 160 k-points, bands at 4 k-points): 8 s on 4 vCPUs (AMD EPYC).", "Our DFT code, r²SCAN DFPT Γ-point phonons, permittivity and Born charges with their ground state (12 atoms, 60 k-points, further k-points of its own for the field's response): 12 s on 16 vCPUs (AMD EPYC).", "pydefect, finite-size charge corrections, 9 runs: 2 to 3 s each on 4 vCPUs (AMD EPYC), summing to 24 s.", "Its runs, timed or not, include those on the perfect crystal, and the semilocal search for the defect's structures."]}}